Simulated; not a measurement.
{"formula": "V2IrAl", "space_group": "F-43m", "property": "magnetocrystalline anisotropy and orbital moments", "method": {"name": "r²SCAN with spin–orbit coupling, by second variation with a local stand-in for r²SCAN's exchange–correlation kernel in the spins' response", "program": "dft", "known_error": "We haven't tested its orbital moments against measurements."}, "notes": ["Orbital moments are means over a site's atoms, within atomic spheres, in second variation, and positive where parallel to the atom's spin.", "The finest k-mesh has 729 points, with 44 empty bands and a smearing of 0.1 eV.", "The remaining notes are on the crystal's structure and ground state.", "r²SCAN can give a metal moments that are too large, or that the real one lacks, and can choose the wrong order.", "r²SCAN's large moments on V made several metals' volumes over 5% too large in our tests."], "structure": {"cell": {"a": 6.044}, "sites": [["V", "4a", 0, 0, 0], ["V", "4c", 0.25, 0.25, 0.25], ["Ir", "4b", 0.5, 0.5, 0.5], ["Al", "4d", 0.75, 0.75, 0.75]], "relaxed_in": "r²SCAN", "starting_structure": "a calculated one from the Open Quantum Materials Database"}, "values": {"anisotropy_constant_MJ_per_m3": null, "spin_magnetisation_T": 0.42, "orbital_moments_μB": {"spins along a": {"V1": 0.035, "Ir": 0.023, "Al": -0.005}}}, "ground_state": {"method": "r²SCAN", "program": "dft", "energy_above_hull_meV_per_atom": 22, "magnetic_order": "ferrimagnetic"}, "notes_on_the_results": {"notes": ["In the calculated order, spins are opposed in all of the V1–V2 pairs at 2.62 Å. An element's sites are numbered as they come in the structure. The real crystal's pattern can be another.", "Spin–orbit coupling is added to the collinear state by second variation. In r²SCAN the spin moments within atomic spheres are V1 1.97, V2 −0.60, Ir 0.23, Al 0.03 μB.", "The crystal and its order are cubic, so to second order in the coupling no direction is favoured. The fourth-order constant that is left isn't calculated. In a metal it is usually some hundredths of a MJ/m³, but can be much more where an atom has a large orbital moment."]}, "run_times": {"this_property": ["r²SCAN single point with force-theorem magnetic anisotropy (4 atoms, 9×9×9 k-mesh, spin-polarised): 30 s on 4 vCPUs (Intel Xeon)."]}}